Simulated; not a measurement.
{"formula": "Cs2Rb3KI6", "space_group": "C2/m", "property": "phonon spectrum", "method": {"name": "harmonic phonons by finite displacements in r²SCAN+rVV10", "program": "The DFT code for the forces and phonopy 4.13 for the interpolation, with our own scripts for the force constants and sums", "known_error": "In our tests of r²SCAN on insulators without moments, the highest optical frequency at Γ, without any longitudinal shift, was typically 1.3% from the measured one (91 crystals) and the entropy at 298 K 1.2% (62), with nine in ten within about 6 and 4%, but one soft polar mode was 30% too low."}, "notes": ["The force constants are from frozen waves at 6 distinct wavevectors, on a superlattice that is at least 10 Å across.", "The LO–TO splitting is from Born charges and ε∞ found by perturbation theory with r²SCAN.", "The optical frequencies at Γ are without the shift of the longitudinal modes.", "The sums over the modes are given whether or not the crystal survives to each temperature, and leave out anharmonicity and thermal expansion.", "An instability between the calculated wavevectors could be missed, as could a weak one to a uniform strain.", "The Debye temperature is that of a Debye spectrum with the same mean frequency, and can lie far from the usual one, which rests on the sound waves.", "The dispersion's lines are in the reciprocal axes of the conventional cell, and run from Γ up to the wave that doubles the primitive cell. A point with * is interpolated, which is least sure for the lowest branches, and can make a real mode imaginary. At ζ = 0 the longitudinal modes have their shift for that direction.", "Wavevectors q are in the reciprocal axes of the conventional cell.", "The values leave out spin–orbit coupling.", "The remaining notes are on the crystal's structure and ground state.", "The gap of a halide in r²SCAN+rVV10 is typically 25 to 35% too narrow, by our tests.", "With spin–orbit coupling a gap in r²SCAN+rVV10 is usually too narrow, so it needn't be nearer the real one than the gap without."], "structure": {"cell": {"a": 22.754, "b": 5.212, "c": 10.479, "beta": 103.27}, "sites": [["Cs", "4i", 0.3349, 0, 0.1672], ["Rb", "2a", 0, 0, 0], ["Rb", "4i", 0.3311, 0, 0.6627], ["K", "2c", 0, 0, 0.5], ["I", "4i", 0.1636, 0, 0.0942], ["I", "4i", 0.1628, 0, 0.5724], ["I", "4i", 0.4954, 0, 0.7392]], "relaxed_in": "r²SCAN+rVV10", "starting_structure": "a calculated one from the Alexandria database"}, "values": {"has_imaginary_modes": false, "highest_frequency_cm-1": 111, "optical_frequencies_at_gamma_cm-1": [17, 18, 20, 21, 32, 35, 43, 50, 56, 57, 59, 59, 60, 60, 60, 61, 61, 65, 66, 69, 71, 73, 75, 78, 82, 83, 85, 86, 86, 88, 88, 97, 98], "highest_longitudinal_frequency_at_gamma_cm-1": 111, "frequencies_at_zone_boundary_cm-1": {"q = (1, 0, 0)": [11, 11, 11, 12, 22, 22, 32, 33, 40, 41, 43, 43, 51, 57, 58, 59, 59, 60, 60, 61, 65, 67, 70, 73, 76, 81, 83, 84, 85, 86, 86, 86, 88, 91, 98, 108], "q = (0, 0, 1/2)": [16, 18, 28, 31, 33, 34, 34, 36, 37, 38, 39, 42, 44, 45, 46, 48, 56, 61, 61, 65, 69, 72, 72, 76, 78, 79, 80, 82, 82, 84, 84, 89, 90, 96, 99, 109], "q = (1/2, 1/2, 0)": [20, 21, 25, 29, 31, 33, 35, 40, 41, 43, 44, 48, 52, 58, 58, 59, 59, 60, 61, 62, 64, 66, 70, 70, 73, 75, 79, 82, 84, 86, 87, 87, 89, 90, 96, 99], "q = (1/2, 1/2, 1/2)": [24, 28, 34, 35, 36, 38, 40, 41, 41, 44, 44, 45, 47, 48, 50, 52, 53, 58, 62, 64, 70, 71, 75, 75, 76, 77, 79, 81, 83, 84, 85, 86, 88, 90, 95, 96], "q = (1, 0, 1/2)": [28, 31, 31, 32, 33, 33, 35, 36, 37, 37, 39, 39, 39, 41, 44, 47, 50, 55, 61, 63, 70, 72, 72, 75, 76, 79, 82, 84, 84, 85, 85, 87, 89, 101, 104, 107]}, "dispersion_cm-1": {"(ζ, 0, 0)": {"ζ = 0": [0, 0, 0, 17, 18, 20, 21, 32, 35, 43, 50, 56, 57, 59, 59, 60, 60, 61, 61, 62, 65, 66, 69, 71, 73, 76, 81, 82, 83, 85, 85, 86, 88, 94, 98, 111], "ζ = 1/2*": [6, 6, 15, 16, 21, 21, 22, 26, 42, 43, 46, 49, 54, 57, 57, 59, 59, 60, 61, 65, 65, 66, 70, 71, 77, 78, 81, 83, 84, 85, 86, 86, 87, 93, 98, 110], "ζ = 1": [11, 11, 11, 12, 22, 22, 32, 33, 40, 41, 43, 43, 51, 57, 58, 59, 59, 60, 60, 61, 65, 67, 70, 73, 76, 81, 83, 84, 85, 86, 86, 86, 88, 91, 98, 108]}, "(0, ζ, 0)": {"ζ = 0": [0, 0, 0, 17, 18, 20, 21, 32, 35, 43, 50, 56, 58, 59, 59, 60, 61, 61, 61, 61, 65, 66, 69, 71, 73, 75, 78, 82, 84, 85, 86, 88, 88, 97, 98, 108], "ζ = 1/2*": [22, 22, 25, 29, 32, 32, 33, 40, 41, 42, 44, 48, 54, 57, 59, 59, 60, 61, 61, 64, 65, 65, 66, 71, 72, 77, 80, 81, 84, 86, 87, 87, 89, 90, 96, 99], "ζ = 1": [11, 11, 11, 12, 22, 22, 32, 33, 40, 41, 43, 43, 51, 57, 58, 59, 59, 60, 60, 61, 65, 67, 70, 73, 76, 81, 83, 84, 85, 86, 86, 86, 88, 91, 98, 108]}, "(0, 0, ζ)": {"ζ = 0": [0, 0, 0, 17, 18, 20, 21, 32, 35, 43, 50, 56, 57, 59, 59, 59, 60, 61, 61, 62, 65, 66, 71, 73, 73, 75, 78, 82, 83, 85, 86, 87, 88, 93, 98, 111], "ζ = 1/4*": [8, 16, 18, 23, 25, 25, 27, 28, 39, 40, 47, 48, 49, 51, 55, 56, 59, 59, 62, 64, 68, 68, 70, 74, 77, 78, 79, 82, 82, 85, 85, 88, 89, 94, 98, 110], "ζ = 1/2": [16, 18, 28, 31, 33, 34, 34, 36, 37, 38, 39, 42, 44, 45, 46, 48, 56, 61, 61, 65, 69, 72, 72, 76, 78, 79, 80, 82, 82, 84, 84, 89, 90, 96, 99, 109]}}, "density_of_states": {"bin_width_cm-1": 10, "percent_of_modes": [0, 2, 9, 12, 13, 11, 13, 13, 18, 6, 2, 0]}, "mean_frequency_cm-1": 60, "mean_frequency_by_element_cm-1": {"Cs": 56, "Rb": 67, "K": 87, "I": 53}, "debye_temperature_of_the_mean_frequency_K": 115, "widest_gap_cm-1": 0, "zero_point_energy_meV_per_atom": 11.2, "vibrational_free_energy_meV_per_atom": {"50 K": 8, "100 K": -5, "200 K": -48, "298 K": -102, "600 K": -315, "1000 K": -657}, "vibrational_entropy_J_per_K_mol_atoms": {"50 K": 16.8, "100 K": 31.7, "200 K": 48.4, "298 K": 58.2, "600 K": 75.6, "1000 K": 88.3}, "isochoric_heat_capacity_J_per_K_mol_atoms": {"50 K": 19.2, "100 K": 23.3, "200 K": 24.5, "298 K": 24.7, "600 K": 24.9, "1000 K": 24.9}, "isochoric_specific_heat_at_298_K_J_per_g_K": 0.224, "mean_on_site_force_constant_N_per_m": {"Cs": 29, "Rb": 25, "K": 18, "I": 25}, "rms_displacement_along_one_axis_at_298_K_Å": {"Cs": 0.192, "Rb": 0.195, "K": 0.205, "I": 0.197}, "rms_displacement_along_one_axis_at_0_K_Å": {"Cs": 0.053, "Rb": 0.06, "K": 0.075, "I": 0.055}, "rms_displacement_by_axis_at_298_K_Å": {"Cs": {"a": 0.194, "b": 0.194, "c": 0.189}, "Rb": {"a": 0.195, "b": 0.194, "c": 0.196}, "K": {"a": 0.201, "b": 0.207, "c": 0.209}, "I": {"a": 0.197, "b": 0.197, "c": 0.196}}}, "ground_state": {"method": "r²SCAN+rVV10", "program": "dft", "energy_above_hull_meV_per_atom": 22, "magnetic_order": "none"}, "notes_on_the_results": {"notes": ["The zone's boundary is listed only where a wave doubles the cell. The softest mode there has 61% of its kinetic energy on I, 20% on Rb and 15% on Cs, and moves the atoms mostly along b.", "The spectrum has no gap wider than 6 cm⁻¹."]}, "run_times": {"this_property": ["r²SCAN+rVV10 single point (12 atoms, 48 k-points): 37 s on 4 vCPUs (Intel Xeon).", "r²SCAN+rVV10 single point, 108 runs: from 7 s (12 atoms, 48 k-points) to 1.8 min (24 atoms, 24 k-points) on 16 vCPUs, summing to 60 min.", "r²SCAN DFPT permittivity and Born charges with their ground state (12 atoms, 25 k-points, further k-points of its own for the field's response): 30 s on 16 vCPUs (Intel Xeon).", "phonopy, phonon spectrum and thermal properties from given force constants (12 atoms): 4 s on 4 vCPUs (AMD EPYC).", "phonopy, phonon density of states from given force constants (12 atoms): 2 s on 4 vCPUs (AMD EPYC).", "phonopy, phonon dispersion from given force constants (12 atoms): 2 s on 4 vCPUs (AMD EPYC).", "Together these used 16 vCPU-hours."]}}